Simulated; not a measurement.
{"formula": "Cu2HgBr6", "space_group": "C2/c", "property": "Bader charges", "method": {"name": "r²SCAN+U+rVV10 (U = 3 eV on Cu), with Bader's analysis of the density", "program": "our DFT code", "known_error": "In our tests on over 100 crystals, our DFT code's and VASP's mean charges of an element differed by 0.01 e in the median, and by about 0.3 e at most, in perchlorates, where our DFT code's match a calculation with all the electrons."}, "notes": ["Sites are numbered by element in the order of the structure's list, and are given only where an element's atoms differ by 0.05 e or more.", "A Bader charge is not an oxidation state: in a salt it's usually smaller, and in an alloy it also counts how the atoms share the space.", "Our own script averages the atoms' charges, and gives any maximum of the density on a bond between two like atoms of a non-metal or metalloid to those atoms.", "The values leave out spin–orbit coupling.", "The remaining notes are on the crystal's structure and ground state.", "In our tests on five chlorides and bromides, the gap in r²SCAN with a U was up to 1.5 eV too narrow.", "r²SCAN+U+rVV10 can choose the wrong magnetic order, or give one to a crystal that really has none."], "caution": "The crystal's structure or ground state is in some doubt; see the notes after the results.", "values": {"mean_charges_e": {"Cu": 0.78, "Hg": 0.71, "Br": -0.38}, "charges_of_unlike_sites_e": {"Br1": -0.39, "Br2": -0.34, "Br3": -0.42}, "mean_basin_volumes_Å3": {"Cu": 13.5, "Hg": 24.7, "Br": 33.1}}, "structure": {"cell": {"a": 12.394, "b": 14.573, "c": 5.957, "beta": 111.35}, "sites": [["Cu", "8f", 0.2005, 0.0779, 0.1001], ["Hg", "4e", 0, 0.7023, 0.25], ["Br", "8f", 0.1199, 0.415, 0.5705], ["Br", "8f", 0.1404, 0.2297, 0.1543], ["Br", "8f", 0.1362, 0.0712, 0.6731]], "relaxed_in": "r²SCAN+U+rVV10 (U = 3 eV on Cu)", "starting_structure": "a calculated one from the Alexandria database"}, "ground_state": {"method": "r²SCAN+U+rVV10", "program": "our DFT code", "energy_above_hull_meV_per_atom": 76, "magnetic_order": "antiferromagnetic"}, "notes_on_the_results": {"notes": ["The remaining notes are on the crystal's structure and ground state.", "The crystal's relaxation moved far from the starting structure."]}, "run_times": {"this_property": ["Our DFT code, r²SCAN+U+rVV10 single point with Bader charges (18 atoms, 90 k-points, spin-polarised): 1.9 min on 16 vCPUs (Intel Xeon)."]}}